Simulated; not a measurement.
{"formula": "InSe", "space_group": "R3m", "property": "relaxed structure and ground state", "method": {"name": "revPBE", "program": "dft", "in_general": "The crystal is relaxed with density functional theory in a plane-wave PAW code, using revPBE, a GGA functional, with spin. DFT starts from a learned potential's guess (PET-MAD or PET-OMat) where that lies near the starting structure, and from the starting structure too where the guess goes far. A few collinear magnetic orders are tried wherever a moment survives, and the relaxation keeps the starting symmetry unless such an order lowers it. All this is at 0 K, for perfectly ordered crystals, without zero-point energy, spin–orbit coupling, a Hubbard U or long-range dispersion forces."}, "caution": "Some of these results are doubtful; see the notes after them.", "values": {"volume_Å3_per_atom": 41.76, "density_g_per_cm3": 3.85, "formation_energy_eV_per_atom": -0.527, "band_gap_eV": 1.21, "least_direct_gap_eV": 1.26, "magnetic_order": "none"}, "structure": {"cell": {"a": 4.132, "c": 33.887}, "sites": [["In", "3a", 0, 0, 0], ["In", "3a", 0, 0, 0.0841], ["Se", "3a", 0, 0, 0.2959], ["Se", "3a", 0, 0, 0.4549]], "relaxed_in": "revPBE", "starting_structure": "a calculated one from the Materials Project", "before_relaxation": {"space_group": "R3m", "cell": {"a": 4.047, "c": 25.826}, "sites": [["In", "3a", 0, 0, 0], ["In", "3a", 0, 0, 0.1085], ["Se", "3a", 0, 0, 0.2845], ["Se", "3a", 0, 0, 0.4906]]}}, "notes_on_the_results": {"notes": ["Relaxed InSe: space group R3m, 4 atoms in the primitive cell, 41.76 Å³ per atom, 3.85 g/cm³", "Neighbours: In1 has 3 Se at 2.70 Å and 1 In at 2.85 Å [InSe₃, with angles of 100°]. In2 has 3 Se at 2.70 Å and 1 In at 2.85 Å [InSe₃, with angles of 100°]. Se1 has 3 In at 2.70 Å. Se2 has 3 In at 2.70 Å.", "The strongest bonds, judged by their lengths, form layers, and the shortest contact between those is Se–Se at 6.37 Å.", "DFT ends in this structure from a learned potential's guess, which lay near the starting structure.", "Formation energy: −0.527 eV per atom, from tetragonal In (space group I4/mmm) and trigonal Se (space group P3_121).", "Magnetism: no moments survive from a start with parallel spins.", "Band gap (revPBE): 1.21 eV, indirect, from a point near k = (0.07, 0.07, 1.5) to the zone-boundary point k = (0, 0, 1.5). At their nearest, the two edges' k-points lie 0.22 Å⁻¹ apart. The least direct gap is 1.26 eV, at the zone-boundary point k = (0, 0, 1.5). Here k is in the reciprocal axes of the conventional cell."], "on_the_method": {"caveats": ["Its layers, chains or molecules are all but unbound in this functional, so its volume probably depends on where the relaxation stopped."]}}, "run_times": {"this_calculation": ["revPBE single point (4 atoms, 100 k-points, spin-polarised): 4 s on 4 vCPUs (AMD EPYC).", "revPBE relaxation, 3 runs (4 atoms): from 3 s (64 k-points, 2 steps) to 12 s (100 k-points, 16 steps) on 4 vCPUs (AMD EPYC), summing to 22 s.", "revPBE single point with band energies, 2 runs (4 atoms, 64 k-points): 4 s (bands at 18 k-points) and 5 s (bands at 49 k-points) on 4 vCPUs (AMD EPYC).", "Together these used 2.3 vCPU-minutes."]}}